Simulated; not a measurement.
{"formula": "InAs", "space_group": "F-43m", "property": "the optical frequencies, with the atoms that move in each", "method": {"name": "lattice dynamics at Γ, starting from the crystal as relaxed in BLYP", "program": "our DFT code", "run_in": "BLYP", "as_run": ["Our DFT code calculated the vibrations at Γ by perturbation theory in BLYP, for the relaxed crystal."], "in_general": "The harmonic frequencies at the zone centre of the primitive cell are calculated in the ground state's own method and magnetic order, for a metal or an insulator. They leave out the longitudinal shift, anharmonicity and the rest of the zone, so they can't show that a crystal is stable. Against 15 or more crystals' measurements, r²SCAN's and HSE06's highest frequency was typically 2 or 3% off, more if soft. Our DFT code gives the force constants, or VASP the forces on displaced atoms, from which our own scripts take them. The scripts impose the crystal's symmetry and the acoustic sum rule, and find the modes."}, "notes": ["Our DFT code calculated the vibrations at Γ by perturbation theory in BLYP, for the relaxed crystal."], "values": {"lowest_optical_vibration_at_Γ_in_cm⁻¹": 186, "highest_vibration_at_Γ_without_the_longitudinal_shift_in_cm⁻¹": 186}, "structure": {"cell": {"a": 6.315}, "sites": [["In", "4a", 0, 0, 0], ["As", "4c", 0.25, 0.25, 0.25]], "relaxed_in": "BLYP", "starting_structure": "a measured one from the Crystallography Open Database"}, "notes_on_the_results": {"notes": ["Optical vibrations at Γ in cm⁻¹: 186 (×3). Its kinetic energy is 61% As and 39% In.", "Each element's frequency in cm⁻¹, if one of its atoms moved in every primitive cell, all in step, with the other atoms held, as a root mean square over sites and directions: In 117 and As 145. The root mean square of all the frequencies at Γ, with the three acoustic ones as zero, is 132 cm⁻¹."]}, "run_times": {"this_calculation": ["Our DFT code, BLYP DFPT Γ-point phonons with their ground state (2 atoms, 15×15×15 k-mesh): 65 s on 4 vCPUs (Intel Xeon)."]}}